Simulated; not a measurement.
{"formula": "K2NaV5O14·5H2O", "space_group": "P-1", "property": "orbital make-up of the electronic states", "method": {"name": "r²SCAN, with Löwdin's projections of the states", "program": "our DFT code", "known_error": "In our tests on 61 crystals, our DFT code and VASP agreed within 0.05 eV on a centre and 1 point on a share nine times in ten, but another choice of orbitals often changes a share by 10 to 60% of itself, and typically moves a centre by 0.1 eV, or by 0.3 for an early metal's d and 0.7 for a metal's p."}, "notes": ["Our DFT code projects the states on free atoms' orbitals, made orthogonal by Löwdin's method, and our own script averages over energy, so counts and shares are approximate.", "A shell's centre is the mean energy of the middle 80% of its filled states, over all its element's atoms, and its marks are the means around their 10% and 90% points. Its count includes its share of the bonds, so a formally empty shell has one too.", "What a shell has below the lowest energy that is counted, as in the 2s bands of N, O and F, is left out, so its count can be short.", "Energies are from the valence-band top, and states are counted down to −12 eV, or −17 for K 3p. A shell may have gaps between its marks, so its centre is a mean and needn't be a level. Weight in a distant band can pull a mark far out, and the centre too.", "The shares of the highest filled and the lowest empty state are means over any states that are degenerate with them. Those within 0.3 eV can differ, since a flatter band nearby can outweigh that state.", "The rest of the states lies in shells that aren't named, such as most elements' outer s, or in no orbital, as between the atoms. Most metals' empty p shells aren't projected on, so their neighbours' counts and shares take in part of that weight.", "The remaining notes are on the crystal's structure and ground state.", "In a chromate or an alkali metal's vanadate, the gap in r²SCAN can be too wide, as four were by 15 to 23% in our tests."], "caution": "The crystal's structure or ground state is in some doubt; see the notes after the results.", "structure": {"cell": {"a": 8.655, "b": 10.466, "c": 11.11, "alpha": 70.38, "beta": 87.69, "gamma": 63.53}, "sites": [["K", "2i", 0.1928, 0.2211, 0.4809], ["K", "2i", 0.2268, 0.7873, 0.938], ["Na", "2i", 0.0791, 0.3356, 0.1281], ["V", "2i", 0.1616, 0.7955, 0.272], ["V", "2i", 0.3084, 0.5118, 0.5144], ["V", "2i", 0.3725, 0.7925, 0.4939], ["V", "2i", 0.4697, 0.2252, 0.7631], ["V", "2i", 0.4689, 0.4945, 0.2601], ["O", "2i", 0.0307, 0.0931, 0.802], ["O", "2i", 0.0363, 0.8026, 0.7152], ["O", "2i", 0.031, 0.4891, 0.2493], ["O", "2i", 0.1067, 0.171, 0.0233], ["O", "2i", 0.1184, 0.6444, 0.4213], ["O", "2i", 0.1678, 0.8786, 0.3946], ["O", "2i", 0.2137, 0.4862, 0.9891], ["O", "2i", 0.2447, 0.6357, 0.2064], ["O", "2i", 0.2631, 0.3886, 0.6388], ["O", "2i", 0.2966, 0.872, 0.1763], ["O", "2i", 0.3166, 0.6325, 0.6114], ["O", "2i", 0.3459, 0.1749, 0.2632], ["O", "2i", 0.3382, 0.9, 0.5768], ["O", "2i", 0.3854, 0.1335, 0.8619], ["O", "2i", 0.3946, 0.3825, 0.4176], ["O", "2i", 0.431, 0.6196, 0.3957], ["O", "2i", 0.4422, 0.3806, 0.8248], ["O", "2i", 0.4827, 0.8607, 0.3643], ["O", "2i", 0.4987, 0.6137, 0.824], ["H", "2i", 0.0154, 0.0881, 0.3331], ["H", "2i", 0.1599, 0.1808, 0.9447], ["H", "2i", 0.0736, 0.4554, 0.7171], ["H", "2i", 0.0976, 0.5458, 0.2372], ["H", "2i", 0.1344, 0.7525, 0.673], ["H", "2i", 0.1828, 0.066, 0.0788], ["H", "2i", 0.2849, 0.4446, 0.9278], ["H", "2i", 0.3001, 0.456, 0.0599], ["H", "2i", 0.4045, 0.0635, 0.293], ["H", "2i", 0.4373, 0.2036, 0.2651]], "relaxed_in": "r²SCAN", "starting_structure": "a calculated one from the Materials Project"}, "values": {"filled_shells": {"K 3p": {"electrons_per_atom": 6.0, "centre_eV": -10.91, "lower_mark_eV": -11.0, "upper_mark_eV": -10.8}, "V 3d": {"electrons_per_atom": 2.9, "centre_eV": -3.14, "lower_mark_eV": -4.6, "upper_mark_eV": -1.4}, "O 2p": {"electrons_per_atom": 4.8, "centre_eV": -2.33, "lower_mark_eV": -5.2, "upper_mark_eV": -0.5}, "H 1s": {"electrons_per_atom": 0.3, "centre_eV": -6.21, "lower_mark_eV": -6.8, "upper_mark_eV": -3.5}}, "shares_within_0.3_eV_of_the_valence_band_top_percent": {"O 2p": 96, "V 3d": 2, "the rest": 2}, "shares_within_0.3_eV_of_the_conduction_band_bottom_percent": {"V 3d": 78, "O 2p": 20, "the rest": 1}, "shares_of_the_highest_filled_state_percent": {"O 2p": 97, "V 3d": 1, "the rest": 2}, "shares_of_the_lowest_empty_state_percent": {"V 3d": 81, "O 2p": 18, "the rest": 2}}, "ground_state": {"method": "r²SCAN", "program": "our DFT code", "energy_above_hull_meV_per_atom": 8, "magnetic_order": "none"}, "notes_on_the_results": {"notes": ["The highest energy at which K 3p holds most of the states is −10.82 eV, and the next band begins 3.90 eV above that.", "The remaining notes are on the crystal's structure and ground state.", "The crystal's relaxation moved far from the starting structure."]}, "run_times": {"this_property": ["Our DFT code, r²SCAN single point with density of states (74 atoms, 36 k-points, 294-point k-mesh for the density of states): 21 min on 16 vCPUs (AMD EPYC)."]}}